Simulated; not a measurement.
{"material": "amorphous B₂Ca₂O₅ on GaN", "family": "amorphous insulators on GaN and silicon carbide", "design": {"channel": "GaN", "host": "Ca", "guest": "B", "share": 0.5, "nitrogen": 0}, "what": "one periodic stack of amorphous B₂Ca₂O₅ and GaN(0001), with two interfaces", "formula": "Ca28Ga120B28H18N120O79", "method": "Quenched from the melt with the learned potential PET-MAD, and partly relaxed in r²SCAN with the channel's inner planes held. The barriers use this stack's line-up, HSE06 edges for the channel, and dielectric-dependent PBE0 edges for the vibrating glass. The channel is two mirrored halves, whose backs are capped with hydrogen and face each other across a gap.", "check_against_measurements": {"summary": "Barriers for holes were compared with 18 photoemission values from three groups, mostly of simple oxides on GaN. A change of insulator within one group's values was 0.63 eV off, against 1.03 eV for predicting no change, but among the metal oxides alone it was hardly better than predicting no change. Barriers for electrons failed the same check (1.6 eV off, no better than no change), and oxynitrides, the interface's own dipole and the other properties are unchecked.", "properties": {"barrier for holes": {"bar": "missed, with an error in a change of 0.63 eV, where 0.5 was allowed and predicting no change gives 1.03", "least_change_taken_as_resolved": "0.65 eV"}}, "failed": {"barrier for electrons": "an error in a change of 1.63 eV, against a bar of 0.50 and 1.60 for predicting no change"}}, "known_limit": "Against 12 measured cases on GaN and SiC, ten of this method's conduction edges were within about 0.8 eV, as often high as low. MgO's was about 3 eV too low, and that of an oxide of Al and Ti 1.5 eV too high. So a change in the barrier for electrons between insulators was no better than predicting none.", "caveats": ["By our own rule, a cell is partly crystallised if its cations' strongest Bragg peak is over half a perfect crystal's. Glassy ones have 0.15 to 0.4 of it, and some lie between.", "The hybrid's gaps of these glasses can miss those of real films by about 2 eV either way. Silica's is 9.9 eV against a measured 8.9 (Afanas'ev and Stesmans, 2000), and MgO's barriers on GaN are 2.3 eV for holes and 0.1 for electrons, against a measured 1.2 and 2.8 (Supardan and colleagues, 2019)."], "quench_ps": 13.8, "partly_crystallised": false, "strongest_bragg_peak_of_the_cations": 0.151, "barriers_ev": {"electrons": 2.26, "holes": 1.836}, "r2scan_gap_at_one_k_point_ev": 2.068, "largest_force_left_ev_angstrom": 0.45, "structure_from_learned_potential": {"lattice_angstrom": [[9.567, 5.524, 0.0], [-9.567, 5.524, 0.0], [0.0, 0.0, 53.442]], "sites_fractional": [["Ga", 0.0033, 0.5023, 0.5273], ["Ga", 0.1732, 0.8373, 0.5271], ["Ga", 0.9998, 0.996, 0.5162], ["Ga", 0.1626, 0.3281, 0.5262], ["Ga", 0.3333, 0.6666, 0.5178], ["Ga", 0.3393, 0.1675, 0.5275], ["Ga", 0.5017, 0.5027, 0.5271], ["Ga", 0.6682, 0.8301, 0.5245], ["Ga", 0.5051, 0.0036, 0.5242], ["Ga", 0.6701, 0.3374, 0.5281], ["Ga", 0.8361, 0.6702, 0.5284], ["Ga", 0.8342, 0.1678, 0.5239], ["N", 0.1675, 0.6694, 0.5127], ["N", 0.3385, 0.0024, 0.5134], ["N", 0.1701, 0.1647, 0.5129], ["N", 0.3305, 0.4967, 0.5132], ["N", 0.5026, 0.8337, 0.5122], ["N", 0.5008, 0.3353, 0.5142], ["N", 0.6694, 0.667, 0.5134], ["N", 0.833, 0.9991, 0.5118], ["N", 0.669, 0.1704, 0.5126], ["N", 0.8373, 0.5047, 0.5145], ["N", 0.0047, 0.8311, 0.5125], ["N", 1.0, 0.3334, 0.5132], ["Ga", 0.1641, 0.6666, 0.476], ["Ga", 0.3336, 0.0006, 0.477], ["Ga", 0.1703, 0.169, 0.4759], ["Ga", 0.3337, 0.4976, 0.4761], ["Ga", 0.5018, 0.8352, 0.4754], ["Ga", 0.5009, 0.3335, 0.4777], ["Ga", 0.6674, 0.6659, 0.4771], ["Ga", 0.8314, 0.0003, 0.4751], ["Ga", 0.6668, 0.1686, 0.4766], ["Ga", 0.8331, 0.5001, 0.4779], ["Ga", 1.0, 0.8292, 0.4759], ["Ga", 0.0001, 0.3341, 0.4769], ["N", 0.0, 0.5, 0.4644], ["N", 0.1667, 0.8333, 0.4644], ["N", 0.0, 0.0, 0.4644], ["N", 0.1667, 0.3333, 0.4644], ["N", 0.3333, 0.6667, 0.4644], ["N", 0.3333, 0.1667, 0.4644], ["N", 0.5, 0.5, 0.4644], ["N", 0.6667, 0.8333, 0.4644], ["N", 0.5, 0.0, 0.4644], ["N", 0.6667, 0.3333, 0.4644], ["N", 0.8333, 0.6667, 0.4644], ["N", 0.8333, 0.1667, 0.4644], ["Ga", 0.0, 0.5, 0.4278], ["Ga", 0.1667, 0.8333, 0.4278], ["Ga", 0.0, 0.0, 0.4278], ["Ga", 0.1667, 0.3333, 0.4278], ["Ga", 0.3333, 0.6667, 0.4278], ["Ga", 0.3333, 0.1667, 0.4278], ["Ga", 0.5, 0.5, 0.4278], ["Ga", 0.6667, 0.8333, 0.4278], ["Ga", 0.5, 0.0, 0.4278], ["Ga", 0.6667, 0.3333, 0.4278], ["Ga", 0.8333, 0.6667, 0.4278], ["Ga", 0.8333, 0.1667, 0.4278], ["N", 0.1667, 0.6667, 0.4158], ["N", 0.3333, 1.0, 0.4158], ["N", 0.1667, 0.1667, 0.4158], ["N", 0.3333, 0.5, 0.4158], ["N", 0.5, 0.8333, 0.4158], ["N", 0.5, 0.3333, 0.4158], ["N", 0.6667, 0.6667, 0.4158], ["N", 0.8333, 1.0, 0.4158], ["N", 0.6667, 0.1667, 0.4158], ["N", 0.8333, 0.5, 0.4158], ["N", 0.0, 0.8333, 0.4158], ["N", 1.0, 0.3333, 0.4158], ["Ga", 0.1667, 0.6667, 0.3792], ["Ga", 0.3333, 1.0, 0.3792], ["Ga", 0.1667, 0.1667, 0.3792], ["Ga", 0.3333, 0.5, 0.3792], ["Ga", 0.5, 0.8333, 0.3792], ["Ga", 0.5, 0.3333, 0.3792], ["Ga", 0.6667, 0.6667, 0.3792], ["Ga", 0.8333, 1.0, 0.3792], ["Ga", 0.6667, 0.1667, 0.3792], ["Ga", 0.8333, 0.5, 0.3792], ["Ga", 0.0, 0.8333, 0.3792], ["Ga", 1.0, 0.3333, 0.3792], ["N", 0.0, 0.5, 0.3672], ["N", 0.1667, 0.8333, 0.3672], ["N", 0.0, 0.0, 0.3672], ["N", 0.1667, 0.3333, 0.3672], ["N", 0.3333, 0.6667, 0.3672], ["N", 0.3333, 0.1667, 0.3672], ["N", 0.5, 0.5, 0.3672], ["N", 0.6667, 0.8333, 0.3672], ["N", 0.5, 0.0, 0.3672], ["N", 0.6667, 0.3333, 0.3672], ["N", 0.8333, 0.6667, 0.3672], ["N", 0.8333, 0.1667, 0.3672], ["Ga", 0.0, 0.5, 0.3306], ["Ga", 0.1667, 0.8333, 0.3306], ["Ga", 0.0, 0.0, 0.3306], ["Ga", 0.1667, 0.3333, 0.3306], ["Ga", 0.3333, 0.6667, 0.3306], ["Ga", 0.3333, 0.1667, 0.3306], ["Ga", 0.5, 0.5, 0.3306], ["Ga", 0.6667, 0.8333, 0.3306], ["Ga", 0.5, 0.0, 0.3306], ["Ga", 0.6667, 0.3333, 0.3306], ["Ga", 0.8333, 0.6667, 0.3306], ["Ga", 0.8333, 0.1667, 0.3306], ["N", 0.1667, 0.6667, 0.3186], ["N", 0.3333, 1.0, 0.3186], ["N", 0.1667, 0.1667, 0.3186], ["N", 0.3333, 0.5, 0.3186], ["N", 0.5, 0.8333, 0.3186], ["N", 0.5, 0.3333, 0.3186], ["N", 0.6667, 0.6667, 0.3186], ["N", 0.8333, 1.0, 0.3186], ["N", 0.6667, 0.1667, 0.3186], ["N", 0.8333, 0.5, 0.3186], ["N", 0.0, 0.8333, 0.3186], ["N", 1.0, 0.3333, 0.3186], ["H", 0.3333, 1.0, 0.2996], ["H", 0.1667, 0.1667, 0.2996], ["H", 0.3333, 0.5, 0.2996], ["H", 0.5, 0.8333, 0.2996], ["H", 0.6667, 0.6667, 0.2996], ["H", 0.6667, 0.1667, 0.2996], ["H", 0.8333, 0.5, 0.2996], ["H", 0.0, 0.8333, 0.2996], ["H", 1.0, 0.3333, 0.2996], ["Ga", 0.9978, 0.4995, 0.9977], ["Ga", 0.163, 0.8349, 0.0007], ["Ga", 0.9979, 0.9991, 0.0016], ["Ga", 0.1643, 0.3313, 0.9972], ["Ga", 0.331, 0.6688, 0.0014], ["Ga", 0.3341, 0.1673, 0.001], ["Ga", 0.5003, 0.5006, 0.0009], ["Ga", 0.6588, 0.8319, 0.001], ["Ga", 0.497, 0.9935, 0.9993], ["Ga", 0.6652, 0.3328, 0.0008], ["Ga", 0.8393, 0.6742, 0.0002], ["Ga", 0.829, 0.1642, 0.9975], ["N", 0.1621, 0.6664, 0.0117], ["N", 0.3336, 0.0004, 0.0115], ["N", 0.1669, 0.1681, 0.0116], ["N", 0.3311, 0.4987, 0.0111], ["N", 0.4961, 0.8321, 0.0141], ["N", 0.4994, 0.334, 0.0132], ["N", 0.6675, 0.667, 0.0115], ["N", 0.8294, 0.9986, 0.0117], ["N", 0.6624, 0.1645, 0.0112], ["N", 0.8316, 0.5016, 0.0112], ["N", 0.0002, 0.8355, 0.0141], ["N", 0.9984, 0.3318, 0.0107], ["Ga", 0.1654, 0.6662, 0.0483], ["Ga", 0.3339, 0.9999, 0.0483], ["Ga", 0.1669, 0.1677, 0.0483], ["Ga", 0.3324, 0.4991, 0.0481], ["Ga", 0.4996, 0.8335, 0.0494], ["Ga", 0.5003, 0.3334, 0.0491], ["Ga", 0.6673, 0.6669, 0.0484], ["Ga", 0.8327, 0.0004, 0.0483], ["Ga", 0.6664, 0.1659, 0.048], ["Ga", 0.8338, 0.5005, 0.048], ["Ga", 0.0001, 0.8335, 0.0495], ["Ga", 0.9999, 0.3331, 0.0473], ["N", 0.0, 0.5, 0.0606], ["N", 0.1667, 0.8333, 0.0606], ["N", 0.0, 0.0, 0.0606], ["N", 0.1667, 0.3333, 0.0606], ["N", 0.3333, 0.6667, 0.0606], ["N", 0.3333, 0.1667, 0.0606], ["N", 0.5, 0.5, 0.0606], ["N", 0.6667, 0.8333, 0.0606], ["N", 0.5, 0.0, 0.0606], ["N", 0.6667, 0.3333, 0.0606], ["N", 0.8333, 0.6667, 0.0606], ["N", 0.8333, 0.1667, 0.0606], ["Ga", 0.0, 0.5, 0.0972], ["Ga", 0.1667, 0.8333, 0.0972], ["Ga", 0.0, 0.0, 0.0972], ["Ga", 0.1667, 0.3333, 0.0972], ["Ga", 0.3333, 0.6667, 0.0972], ["Ga", 0.3333, 0.1667, 0.0972], ["Ga", 0.5, 0.5, 0.0972], ["Ga", 0.6667, 0.8333, 0.0972], ["Ga", 0.5, 0.0, 0.0972], ["Ga", 0.6667, 0.3333, 0.0972], ["Ga", 0.8333, 0.6667, 0.0972], ["Ga", 0.8333, 0.1667, 0.0972], ["N", 0.1667, 0.6667, 0.1092], ["N", 0.3333, 1.0, 0.1092], ["N", 0.1667, 0.1667, 0.1092], ["N", 0.3333, 0.5, 0.1092], ["N", 0.5, 0.8333, 0.1092], ["N", 0.5, 0.3333, 0.1092], ["N", 0.6667, 0.6667, 0.1092], ["N", 0.8333, 1.0, 0.1092], ["N", 0.6667, 0.1667, 0.1092], ["N", 0.8333, 0.5, 0.1092], ["N", 0.0, 0.8333, 0.1092], ["N", 1.0, 0.3333, 0.1092], ["Ga", 0.1667, 0.6667, 0.1458], ["Ga", 0.3333, 1.0, 0.1458], ["Ga", 0.1667, 0.1667, 0.1458], ["Ga", 0.3333, 0.5, 0.1458], ["Ga", 0.5, 0.8333, 0.1458], ["Ga", 0.5, 0.3333, 0.1458], ["Ga", 0.6667, 0.6667, 0.1458], ["Ga", 0.8333, 1.0, 0.1458], ["Ga", 0.6667, 0.1667, 0.1458], ["Ga", 0.8333, 0.5, 0.1458], ["Ga", 0.0, 0.8333, 0.1458], ["Ga", 1.0, 0.3333, 0.1458], ["N", 0.0, 0.5, 0.1578], ["N", 0.1667, 0.8333, 0.1578], ["N", 0.0, 0.0, 0.1578], ["N", 0.1667, 0.3333, 0.1578], ["N", 0.3333, 0.6667, 0.1578], ["N", 0.3333, 0.1667, 0.1578], ["N", 0.5, 0.5, 0.1578], ["N", 0.6667, 0.8333, 0.1578], ["N", 0.5, 0.0, 0.1578], ["N", 0.6667, 0.3333, 0.1578], ["N", 0.8333, 0.6667, 0.1578], ["N", 0.8333, 0.1667, 0.1578], ["Ga", 0.0, 0.5, 0.1944], ["Ga", 0.1667, 0.8333, 0.1944], ["Ga", 0.0, 0.0, 0.1944], ["Ga", 0.1667, 0.3333, 0.1944], ["Ga", 0.3333, 0.6667, 0.1944], ["Ga", 0.3333, 0.1667, 0.1944], ["Ga", 0.5, 0.5, 0.1944], ["Ga", 0.6667, 0.8333, 0.1944], ["Ga", 0.5, 0.0, 0.1944], ["Ga", 0.6667, 0.3333, 0.1944], ["Ga", 0.8333, 0.6667, 0.1944], ["Ga", 0.8333, 0.1667, 0.1944], ["N", 0.1667, 0.6667, 0.2064], ["N", 0.3333, 1.0, 0.2064], ["N", 0.1667, 0.1667, 0.2064], ["N", 0.3333, 0.5, 0.2064], ["N", 0.5, 0.8333, 0.2064], ["N", 0.5, 0.3333, 0.2064], ["N", 0.6667, 0.6667, 0.2064], ["N", 0.8333, 1.0, 0.2064], ["N", 0.6667, 0.1667, 0.2064], ["N", 0.8333, 0.5, 0.2064], ["N", 0.0, 0.8333, 0.2064], ["N", 1.0, 0.3333, 0.2064], ["H", 0.3333, 1.0, 0.2255], ["H", 0.1667, 0.1667, 0.2255], ["H", 0.3333, 0.5, 0.2255], ["H", 0.5, 0.8333, 0.2255], ["H", 0.6667, 0.6667, 0.2255], ["H", 0.6667, 0.1667, 0.2255], ["H", 0.8333, 0.5, 0.2255], ["H", 0.0, 0.8333, 0.2255], ["H", 1.0, 0.3333, 0.2255], ["O", 0.8468, 0.5793, 0.8623], ["Ca", 0.3504, 0.3116, 0.8761], ["Ca", 0.1475, 0.2736, 0.6342], ["O", 0.3469, 0.6899, 0.9672], ["O", 0.4337, 0.376, 0.7689], ["O", 0.5232, 0.3058, 0.734], ["O", 0.0192, 0.8776, 0.9312], ["O", 0.8332, 0.2526, 0.7644], ["O", 0.2252, 0.6982, 0.8676], ["O", 0.0173, 0.0733, 0.6093], ["O", 0.0056, 0.9786, 0.9675], ["Ca", 0.0093, 0.6779, 0.584], ["Ca", 0.8541, 0.2934, 0.6453], ["O", 0.8725, 0.0891, 0.7036], ["Ca", 0.0739, 0.1191, 0.7218], ["O", 0.169, 0.3256, 0.9626], ["O", 0.0602, 0.3905, 0.6092], ["B", 0.7265, 0.6239, 0.6862], ["O", 0.6099, 0.8067, 0.9676], ["Ca", 0.0043, 0.5347, 0.8847], ["B", 0.5708, 0.0271, 0.6839], ["O", 0.7959, 0.1222, 0.5581], ["O", 0.1263, 0.4597, 0.9102], ["Ca", 0.8072, 0.9387, 0.6716], ["O", 0.467, 0.9086, 0.8706], ["Ca", 0.642, 0.0654, 0.9358], ["O", 0.4822, 0.8026, 0.9314], ["B", 0.1921, 0.402, 0.8976], ["B", 0.5004, 0.3372, 0.9649], ["B", 0.9008, 0.0283, 0.6241], ["O", 0.6623, 0.5194, 0.6116], ["Ca", 0.1204, 0.4394, 0.689], ["Ca", 0.852, 0.3224, 0.5823], ["O", 0.2962, 0.388, 0.9098], ["O", 0.8862, 0.3034, 0.6898], ["B", 0.5181, 0.3907, 0.7865], ["Ca", 0.527, 0.2299, 0.8343], ["Ca", 0.1827, 0.1439, 0.941], ["O", 0.8162, 0.6785, 0.9156], ["O", 0.6686, 0.1173, 0.7027], ["O", 0.7806, 0.9009, 0.6228], ["Ca", 0.3513, 0.5235, 0.9435], ["O", 0.4609, 0.6651, 0.6018], ["O", 0.0319, 0.5088, 0.5605], ["O", 0.6825, 0.1643, 0.6139], ["Ca", 0.5499, 0.8373, 0.6324], ["O", 0.296, 0.2146, 0.6555], ["O", 0.8771, 0.032, 0.8703], ["B", 0.4095, 0.2876, 0.746], ["O", 0.6157, 0.9596, 0.6688], ["Ca", 0.6914, 0.2612, 0.7352], ["O", 0.1614, 0.3536, 0.8732], ["B", 0.3436, 0.801, 0.8694], ["O", 0.4475, 0.0253, 0.6825], ["O", 0.5962, 0.4003, 0.804], ["Ca", 0.2563, 0.7958, 0.9375], ["B", 0.2044, 0.218, 0.8252], ["O", 0.4992, 0.4626, 0.9654], ["O", 0.0364, 0.6842, 0.9157], ["Ca", 0.6777, 0.7072, 0.5858], ["O", 0.278, 0.1275, 0.9032], ["O", 0.543, 0.9928, 0.5585], ["O", 0.153, 0.8419, 0.6157], ["Ca", 0.8194, 0.5083, 0.942], ["O", 0.6516, 0.4961, 0.6815], ["B", 0.4977, 0.0714, 0.7789], ["O", 0.3159, 0.2271, 0.8337], ["B", 0.761, 0.2521, 0.8915], ["O", 0.4812, 0.9426, 0.9659], ["O", 0.4966, 0.5263, 0.5602], ["O", 0.6279, 0.3414, 0.9656], ["O", 0.4429, 0.1177, 0.8739], ["O", 0.4628, 0.1686, 0.6148], ["Ca", 0.2487, 0.4991, 0.5805], ["O", 0.1742, 0.6359, 0.6132], ["B", 0.7172, 0.5069, 0.8632], ["O", 0.6736, 0.874, 0.5584], ["O", 0.7977, 0.3195, 0.914], ["Ca", 0.3716, 0.9914, 0.5844], ["B", 0.1845, 0.7185, 0.724], ["Ca", 0.1087, 0.0927, 0.5733], ["B", 0.0156, 0.8559, 0.9593], ["B", 0.817, 0.1697, 0.6984], ["O", 0.6729, 0.3364, 0.5616], ["O", 0.0915, 0.4801, 0.6498], ["O", 0.6663, 0.3413, 0.6361], ["O", 0.8809, 0.7231, 0.9662], ["O", 0.5027, 0.0651, 0.7554], ["O", 0.8018, 0.7532, 0.69], ["Ca", 0.4962, 0.3527, 0.5824], ["B", 0.2303, 0.7799, 0.6197], ["O", 0.4933, 0.0831, 0.8023], ["O", 0.3523, 0.4227, 0.6128], ["O", 0.8325, 0.3048, 0.8698], ["O", 0.1992, 0.8352, 0.7296], ["O", 0.187, 0.8452, 0.5605], ["Ca", 0.9823, 0.3265, 0.9431], ["B", 0.9065, 0.1946, 0.762], ["O", 0.2785, 0.1933, 0.7408], ["O", 0.1777, 0.2734, 0.6863], ["O", 0.3296, 0.1535, 0.5617], ["O", 0.3666, 0.8629, 0.6256], ["B", 0.3617, 0.082, 0.8964], ["B", 0.8538, 0.0283, 0.8932], ["B", 0.4284, 0.5647, 0.6199], ["O", 0.9828, 0.4968, 0.9641], ["O", 0.6465, 0.1105, 0.8915], ["B", 0.4854, 0.8107, 0.9578], ["O", 0.1709, 0.6023, 0.7178], ["O", 0.5852, 0.4233, 0.8629], ["O", 0.9795, 0.139, 0.7584], ["B", 0.7398, 0.4619, 0.6189], ["O", 0.9153, 0.1197, 0.6439], ["O", 0.1418, 0.8562, 0.9668], ["B", 0.9569, 0.746, 0.9187], ["Ca", 0.7804, 0.8305, 0.9405], ["Ca", 0.5045, 0.4151, 0.648], ["O", 0.0931, 0.2127, 0.8189], ["Ca", 0.9695, 0.2352, 0.8507], ["B", 0.5989, 0.2141, 0.6207], ["Ca", 0.3502, 0.0577, 0.7184], ["O", 0.192, 0.0638, 0.6903], ["O", 0.1497, 0.2969, 0.5592], ["O", 0.8373, 0.0306, 0.9166], ["O", 0.8547, 0.7188, 0.561], ["B", 0.1052, 0.5038, 0.6248], ["B", 0.6707, 0.9973, 0.5599], ["B", 0.5039, 0.0354, 0.8856], ["Ca", 0.3105, 0.0156, 0.6492], ["O", 0.4062, 0.9979, 0.9083], ["B", 0.224, 0.1854, 0.6781], ["O", 0.8102, 0.1525, 0.9641], ["O", 0.3767, 0.21, 0.966], ["O", 0.4722, 0.6022, 0.644], ["O", 0.8665, 0.4894, 0.6116]]}, "structure_after_r2scan": {"lattice_angstrom": [[9.567, 5.524, 0.0], [-9.567, 5.524, 0.0], [0.0, 0.0, 53.442]], "sites_fractional": [["Ga", 0.0029, 0.5024, 0.5275], ["Ga", 0.1701, 0.8362, 0.5275], ["Ga", 0.9991, 0.9956, 0.5161], ["Ga", 0.1637, 0.3305, 0.5272], ["Ga", 0.333, 0.6662, 0.5183], ["Ga", 0.3395, 0.1674, 0.5268], ["Ga", 0.5003, 0.502, 0.5277], ["Ga", 0.6675, 0.8288, 0.5245], ["Ga", 0.5047, 0.0024, 0.5238], ["Ga", 0.6711, 0.3362, 0.5276], ["Ga", 0.8346, 0.6679, 0.5281], ["Ga", 0.8335, 0.1667, 0.5237], ["N", 0.1675, 0.6697, 0.5131], ["N", 0.3373, 0.0004, 0.5135], ["N", 0.1692, 0.1653, 0.5133], ["N", 0.3307, 0.4968, 0.5134], ["N", 0.5024, 0.8329, 0.5122], ["N", 0.5019, 0.3359, 0.5142], ["N", 0.6676, 0.6656, 0.5135], ["N", 0.8322, 0.9981, 0.5118], ["N", 0.6687, 0.1688, 0.5124], ["N", 0.8371, 0.5037, 0.5142], ["N", 0.0028, 0.8303, 0.5126], ["N", 0.0001, 0.3329, 0.5136], ["Ga", 0.1642, 0.6667, 0.4763], ["Ga", 0.3335, 0.0002, 0.4771], ["Ga", 0.1702, 0.1694, 0.4761], ["Ga", 0.3337, 0.4976, 0.4764], ["Ga", 0.5015, 0.8348, 0.4755], ["Ga", 0.5013, 0.3341, 0.4777], ["Ga", 0.667, 0.6655, 0.4772], ["Ga", 0.8311, 0.0001, 0.4752], ["Ga", 0.6668, 0.1685, 0.4764], ["Ga", 0.8333, 0.5001, 0.4778], ["Ga", 0.9998, 0.829, 0.476], ["Ga", 0.0004, 0.3343, 0.4771], ["N", 0.0, 0.5, 0.4644], ["N", 0.1667, 0.8333, 0.4644], ["N", 0.0, 0.0, 0.4644], ["N", 0.1667, 0.3333, 0.4644], ["N", 0.3333, 0.6667, 0.4644], ["N", 0.3333, 0.1667, 0.4644], ["N", 0.5, 0.5, 0.4644], ["N", 0.6667, 0.8333, 0.4644], ["N", 0.5, 0.0, 0.4644], ["N", 0.6667, 0.3333, 0.4644], ["N", 0.8333, 0.6667, 0.4644], ["N", 0.8333, 0.1667, 0.4644], ["Ga", 0.0, 0.5, 0.4278], ["Ga", 0.1667, 0.8333, 0.4278], ["Ga", 0.0, 0.0, 0.4278], ["Ga", 0.1667, 0.3333, 0.4278], ["Ga", 0.3333, 0.6667, 0.4278], ["Ga", 0.3333, 0.1667, 0.4278], ["Ga", 0.5, 0.5, 0.4278], ["Ga", 0.6667, 0.8333, 0.4278], ["Ga", 0.5, 0.0, 0.4278], ["Ga", 0.6667, 0.3333, 0.4278], ["Ga", 0.8333, 0.6667, 0.4278], ["Ga", 0.8333, 0.1667, 0.4278], ["N", 0.1667, 0.6667, 0.4158], ["N", 0.3333, 1.0, 0.4158], ["N", 0.1667, 0.1667, 0.4158], ["N", 0.3333, 0.5, 0.4158], ["N", 0.5, 0.8333, 0.4158], ["N", 0.5, 0.3333, 0.4158], ["N", 0.6667, 0.6667, 0.4158], ["N", 0.8333, 1.0, 0.4158], ["N", 0.6667, 0.1667, 0.4158], ["N", 0.8333, 0.5, 0.4158], ["N", 0.0, 0.8333, 0.4158], ["N", 1.0, 0.3333, 0.4158], ["Ga", 0.1667, 0.6667, 0.3792], ["Ga", 0.3333, 1.0, 0.3792], ["Ga", 0.1667, 0.1667, 0.3792], ["Ga", 0.3333, 0.5, 0.3792], ["Ga", 0.5, 0.8333, 0.3792], ["Ga", 0.5, 0.3333, 0.3792], ["Ga", 0.6667, 0.6667, 0.3792], ["Ga", 0.8333, 1.0, 0.3792], ["Ga", 0.6667, 0.1667, 0.3792], ["Ga", 0.8333, 0.5, 0.3792], ["Ga", 0.0, 0.8333, 0.3792], ["Ga", 1.0, 0.3333, 0.3792], ["N", 0.0, 0.5, 0.3672], ["N", 0.1667, 0.8333, 0.3672], ["N", 0.0, 0.0, 0.3672], ["N", 0.1667, 0.3333, 0.3672], ["N", 0.3333, 0.6667, 0.3672], ["N", 0.3333, 0.1667, 0.3672], ["N", 0.5, 0.5, 0.3672], ["N", 0.6667, 0.8333, 0.3672], ["N", 0.5, 0.0, 0.3672], ["N", 0.6667, 0.3333, 0.3672], ["N", 0.8333, 0.6667, 0.3672], ["N", 0.8333, 0.1667, 0.3672], ["Ga", 0.0, 0.5, 0.3306], ["Ga", 0.1667, 0.8333, 0.3306], ["Ga", 0.0, 0.0, 0.3306], ["Ga", 0.1667, 0.3333, 0.3306], ["Ga", 0.3333, 0.6667, 0.3306], ["Ga", 0.3333, 0.1667, 0.3306], ["Ga", 0.5, 0.5, 0.3306], ["Ga", 0.6667, 0.8333, 0.3306], ["Ga", 0.5, 0.0, 0.3306], ["Ga", 0.6667, 0.3333, 0.3306], ["Ga", 0.8333, 0.6667, 0.3306], ["Ga", 0.8333, 0.1667, 0.3306], ["N", 0.1667, 0.6667, 0.3186], ["N", 0.3333, 1.0, 0.3186], ["N", 0.1667, 0.1667, 0.3186], ["N", 0.3333, 0.5, 0.3186], ["N", 0.5, 0.8333, 0.3186], ["N", 0.5, 0.3333, 0.3186], ["N", 0.6667, 0.6667, 0.3186], ["N", 0.8333, 1.0, 0.3186], ["N", 0.6667, 0.1667, 0.3186], ["N", 0.8333, 0.5, 0.3186], ["N", 0.0, 0.8333, 0.3186], ["N", 1.0, 0.3333, 0.3186], ["H", 0.3333, 1.0, 0.2996], ["H", 0.1667, 0.1667, 0.2996], ["H", 0.3333, 0.5, 0.2996], ["H", 0.5, 0.8333, 0.2996], ["H", 0.6667, 0.6667, 0.2996], ["H", 0.6667, 0.1667, 0.2996], ["H", 0.8333, 0.5, 0.2996], ["H", 0.0, 0.8333, 0.2996], ["H", 1.0, 0.3333, 0.2996], ["Ga", 0.9992, 0.4992, 0.9981], ["Ga", 0.1641, 0.8346, 0.0006], ["Ga", 0.9993, 0.9985, 0.0012], ["Ga", 0.1654, 0.3307, 0.9975], ["Ga", 0.3322, 0.6686, 0.0016], ["Ga", 0.3351, 0.1674, 0.001], ["Ga", 0.5011, 0.5009, 0.001], ["Ga", 0.6605, 0.8324, 0.0011], ["Ga", 0.498, 0.9932, 0.9992], ["Ga", 0.6659, 0.3329, 0.0009], ["Ga", 0.8404, 0.6739, 0.0002], ["Ga", 0.8303, 0.1644, 0.9979], ["N", 0.1637, 0.6668, 0.0118], ["N", 0.3347, 0.0005, 0.0114], ["N", 0.1678, 0.1672, 0.0116], ["N", 0.3322, 0.4986, 0.0113], ["N", 0.4977, 0.8325, 0.014], ["N", 0.5002, 0.3342, 0.0132], ["N", 0.6686, 0.6672, 0.0115], ["N", 0.8314, 0.9987, 0.0116], ["N", 0.663, 0.1645, 0.0112], ["N", 0.8325, 0.5014, 0.0113], ["N", 0.0015, 0.8353, 0.014], ["N", 0.9997, 0.3316, 0.0109], ["Ga", 0.1655, 0.6663, 0.0483], ["Ga", 0.334, 0.9999, 0.0483], ["Ga", 0.1669, 0.1675, 0.0483], ["Ga", 0.3324, 0.499, 0.0482], ["Ga", 0.4998, 0.8336, 0.0494], ["Ga", 0.5002, 0.3335, 0.0492], ["Ga", 0.6674, 0.6669, 0.0484], ["Ga", 0.8331, 0.0005, 0.0482], ["Ga", 0.6663, 0.1658, 0.048], ["Ga", 0.8339, 0.5005, 0.0481], ["Ga", 0.0003, 0.8336, 0.0494], ["Ga", 0.0, 0.333, 0.0475], ["N", 0.0, 0.5, 0.0606], ["N", 0.1667, 0.8333, 0.0606], ["N", 0.0, 0.0, 0.0606], ["N", 0.1667, 0.3333, 0.0606], ["N", 0.3333, 0.6667, 0.0606], ["N", 0.3333, 0.1667, 0.0606], ["N", 0.5, 0.5, 0.0606], ["N", 0.6667, 0.8333, 0.0606], ["N", 0.5, 0.0, 0.0606], ["N", 0.6667, 0.3333, 0.0606], ["N", 0.8333, 0.6667, 0.0606], ["N", 0.8333, 0.1667, 0.0606], ["Ga", 0.0, 0.5, 0.0972], ["Ga", 0.1667, 0.8333, 0.0972], ["Ga", 0.0, 0.0, 0.0972], ["Ga", 0.1667, 0.3333, 0.0972], ["Ga", 0.3333, 0.6667, 0.0972], ["Ga", 0.3333, 0.1667, 0.0972], ["Ga", 0.5, 0.5, 0.0972], ["Ga", 0.6667, 0.8333, 0.0972], ["Ga", 0.5, 0.0, 0.0972], ["Ga", 0.6667, 0.3333, 0.0972], ["Ga", 0.8333, 0.6667, 0.0972], ["Ga", 0.8333, 0.1667, 0.0972], ["N", 0.1667, 0.6667, 0.1092], ["N", 0.3333, 1.0, 0.1092], ["N", 0.1667, 0.1667, 0.1092], ["N", 0.3333, 0.5, 0.1092], ["N", 0.5, 0.8333, 0.1092], ["N", 0.5, 0.3333, 0.1092], ["N", 0.6667, 0.6667, 0.1092], ["N", 0.8333, 1.0, 0.1092], ["N", 0.6667, 0.1667, 0.1092], ["N", 0.8333, 0.5, 0.1092], ["N", 0.0, 0.8333, 0.1092], ["N", 1.0, 0.3333, 0.1092], ["Ga", 0.1667, 0.6667, 0.1458], ["Ga", 0.3333, 1.0, 0.1458], ["Ga", 0.1667, 0.1667, 0.1458], ["Ga", 0.3333, 0.5, 0.1458], ["Ga", 0.5, 0.8333, 0.1458], ["Ga", 0.5, 0.3333, 0.1458], ["Ga", 0.6667, 0.6667, 0.1458], ["Ga", 0.8333, 1.0, 0.1458], ["Ga", 0.6667, 0.1667, 0.1458], ["Ga", 0.8333, 0.5, 0.1458], ["Ga", 0.0, 0.8333, 0.1458], ["Ga", 1.0, 0.3333, 0.1458], ["N", 0.0, 0.5, 0.1578], ["N", 0.1667, 0.8333, 0.1578], ["N", 0.0, 0.0, 0.1578], ["N", 0.1667, 0.3333, 0.1578], ["N", 0.3333, 0.6667, 0.1578], ["N", 0.3333, 0.1667, 0.1578], ["N", 0.5, 0.5, 0.1578], ["N", 0.6667, 0.8333, 0.1578], ["N", 0.5, 0.0, 0.1578], ["N", 0.6667, 0.3333, 0.1578], ["N", 0.8333, 0.6667, 0.1578], ["N", 0.8333, 0.1667, 0.1578], ["Ga", 0.0, 0.5, 0.1944], ["Ga", 0.1667, 0.8333, 0.1944], ["Ga", 0.0, 0.0, 0.1944], ["Ga", 0.1667, 0.3333, 0.1944], ["Ga", 0.3333, 0.6667, 0.1944], ["Ga", 0.3333, 0.1667, 0.1944], ["Ga", 0.5, 0.5, 0.1944], ["Ga", 0.6667, 0.8333, 0.1944], ["Ga", 0.5, 0.0, 0.1944], ["Ga", 0.6667, 0.3333, 0.1944], ["Ga", 0.8333, 0.6667, 0.1944], ["Ga", 0.8333, 0.1667, 0.1944], ["N", 0.1667, 0.6667, 0.2064], ["N", 0.3333, 1.0, 0.2064], ["N", 0.1667, 0.1667, 0.2064], ["N", 0.3333, 0.5, 0.2064], ["N", 0.5, 0.8333, 0.2064], ["N", 0.5, 0.3333, 0.2064], ["N", 0.6667, 0.6667, 0.2064], ["N", 0.8333, 1.0, 0.2064], ["N", 0.6667, 0.1667, 0.2064], ["N", 0.8333, 0.5, 0.2064], ["N", 0.0, 0.8333, 0.2064], ["N", 1.0, 0.3333, 0.2064], ["H", 0.3333, 1.0, 0.2255], ["H", 0.1667, 0.1667, 0.2255], ["H", 0.3333, 0.5, 0.2255], ["H", 0.5, 0.8333, 0.2255], ["H", 0.6667, 0.6667, 0.2255], ["H", 0.6667, 0.1667, 0.2255], ["H", 0.8333, 0.5, 0.2255], ["H", 0.0, 0.8333, 0.2255], ["H", 1.0, 0.3333, 0.2255], ["O", 0.8586, 0.5653, 0.8629], ["Ca", 0.3626, 0.3046, 0.8765], ["Ca", 0.1462, 0.2661, 0.6371], ["O", 0.3507, 0.6881, 0.9674], ["O", 0.4471, 0.3654, 0.7562], ["O", 0.4826, 0.2629, 0.7193], ["O", 0.0189, 0.8711, 0.931], ["O", 0.816, 0.2965, 0.747], ["O", 0.2478, 0.6926, 0.8703], ["O", 0.0403, 0.0679, 0.6099], ["O", 0.0099, 0.9771, 0.9671], ["Ca", 0.9988, 0.6715, 0.5847], ["Ca", 0.8304, 0.2424, 0.6456], ["O", 0.827, 0.0228, 0.6994], ["Ca", 0.0482, 0.0823, 0.717], ["O", 0.1711, 0.3235, 0.963], ["O", 0.0522, 0.3716, 0.61], ["B", 0.7688, 0.608, 0.6834], ["O", 0.6146, 0.8088, 0.9675], ["Ca", 0.021, 0.5295, 0.8856], ["B", 0.549, 0.0058, 0.679], ["O", 0.794, 0.1181, 0.5579], ["O", 0.1458, 0.4584, 0.9119], ["Ca", 0.7572, 0.8779, 0.6643], ["O", 0.4855, 0.9101, 0.8704], ["Ca", 0.647, 0.058, 0.936], ["O", 0.4846, 0.7983, 0.9314], ["B", 0.2047, 0.3944, 0.8988], ["B", 0.5015, 0.3385, 0.9649], ["B", 0.913, 0.0166, 0.6218], ["O", 0.6596, 0.5057, 0.6122], ["Ca", 0.0793, 0.3943, 0.6928], ["Ca", 0.8605, 0.3197, 0.5818], ["O", 0.3047, 0.3732, 0.911], ["O", 0.8482, 0.2476, 0.6893], ["B", 0.4937, 0.3645, 0.7778], ["Ca", 0.5179, 0.2177, 0.8307], ["Ca", 0.1871, 0.1443, 0.9402], ["O", 0.8193, 0.6702, 0.9153], ["O", 0.6295, 0.0661, 0.7012], ["O", 0.79, 0.8972, 0.6158], ["Ca", 0.3494, 0.5207, 0.943], ["O", 0.4732, 0.6765, 0.6037], ["O", 0.0289, 0.5107, 0.5607], ["O", 0.662, 0.138, 0.6117], ["Ca", 0.5696, 0.8925, 0.6215], ["O", 0.3075, 0.2145, 0.656], ["O", 0.8924, 0.0246, 0.8718], ["B", 0.3887, 0.2546, 0.736], ["O", 0.621, 0.985, 0.6602], ["Ca", 0.6982, 0.3073, 0.7128], ["O", 0.1722, 0.3474, 0.8744], ["B", 0.3643, 0.7986, 0.8706], ["O", 0.4181, 0.984, 0.6781], ["O", 0.5399, 0.3662, 0.7991], ["Ca", 0.2621, 0.7967, 0.9374], ["B", 0.2009, 0.1985, 0.8259], ["O", 0.4997, 0.4637, 0.9655], ["O", 0.0421, 0.6808, 0.9156], ["Ca", 0.6807, 0.7038, 0.5866], ["O", 0.2802, 0.1155, 0.9026], ["O", 0.5408, 0.9893, 0.5583], ["O", 0.1198, 0.7993, 0.6214], ["Ca", 0.8232, 0.5032, 0.9419], ["O", 0.7022, 0.4755, 0.6828], ["B", 0.4845, 0.0593, 0.7773], ["O", 0.3061, 0.2015, 0.836], ["B", 0.7754, 0.252, 0.8922], ["O", 0.4829, 0.9412, 0.9656], ["O", 0.4925, 0.5206, 0.561], ["O", 0.6293, 0.3435, 0.9658], ["O", 0.4503, 0.1132, 0.8733], ["O", 0.4558, 0.1652, 0.6125], ["Ca", 0.2609, 0.4993, 0.5853], ["O", 0.1748, 0.6141, 0.6172], ["B", 0.729, 0.4928, 0.862], ["O", 0.6701, 0.8693, 0.5586], ["O", 0.8124, 0.322, 0.9145], ["Ca", 0.368, 0.9891, 0.5828], ["B", 0.0989, 0.6791, 0.7205], ["Ca", 0.1138, 0.0962, 0.5724], ["B", 0.0179, 0.8535, 0.959], ["B", 0.7751, 0.1082, 0.6967], ["O", 0.677, 0.332, 0.5611], ["O", 0.069, 0.4421, 0.6518], ["O", 0.6622, 0.3219, 0.635], ["O", 0.8825, 0.7203, 0.9662], ["O", 0.463, 0.0477, 0.7542], ["O", 0.828, 0.7385, 0.6834], ["Ca", 0.5069, 0.3484, 0.581], ["B", 0.2155, 0.7577, 0.6203], ["O", 0.505, 0.0736, 0.8007], ["O", 0.3595, 0.4499, 0.6218], ["O", 0.8529, 0.2994, 0.8711], ["O", 0.1459, 0.8039, 0.7266], ["O", 0.1748, 0.8474, 0.561], ["Ca", 0.9871, 0.3254, 0.9437], ["B", 0.9093, 0.2636, 0.7447], ["O", 0.2551, 0.1577, 0.7376], ["O", 0.1625, 0.2495, 0.6847], ["O", 0.3328, 0.1559, 0.5609], ["O", 0.3535, 0.8578, 0.6188], ["B", 0.3659, 0.073, 0.8956], ["B", 0.862, 0.0195, 0.8944], ["B", 0.4566, 0.5941, 0.6244], ["O", 0.9867, 0.4953, 0.9645], ["O", 0.6554, 0.1146, 0.8924], ["B", 0.4877, 0.8079, 0.9579], ["O", 0.0525, 0.5535, 0.7141], ["O", 0.5971, 0.4114, 0.8599], ["O", 0.0031, 0.2322, 0.741], ["B", 0.7368, 0.446, 0.6185], ["O", 0.9117, 0.0903, 0.6429], ["O", 0.1437, 0.8526, 0.9666], ["B", 0.9602, 0.7401, 0.9183], ["Ca", 0.7784, 0.8174, 0.9402], ["Ca", 0.5123, 0.4178, 0.6489], ["O", 0.0944, 0.1988, 0.8183], ["Ca", 0.9812, 0.2263, 0.8515], ["B", 0.5874, 0.1992, 0.6191], ["Ca", 0.3327, 0.0159, 0.7163], ["O", 0.1822, 0.042, 0.6869], ["O", 0.1548, 0.3041, 0.5603], ["O", 0.8374, 0.0205, 0.9175], ["O", 0.8472, 0.7071, 0.5609], ["B", 0.0916, 0.4784, 0.6271], ["B", 0.6687, 0.9934, 0.5596], ["B", 0.5148, 0.0357, 0.8853], ["Ca", 0.2788, 0.9938, 0.6482], ["O", 0.4129, 0.9917, 0.9076], ["B", 0.2213, 0.1703, 0.677], ["O", 0.8125, 0.1544, 0.9645], ["O", 0.3781, 0.211, 0.9659], ["O", 0.538, 0.6464, 0.6453], ["O", 0.8621, 0.4746, 0.6105]]}, "definitions": "The barrier for holes is the channel's valence edge less the insulator's, and that for electrons is the insulator's conduction edge less the channel's. By our own rule, the glass's valence edge passes over one filled level for every 20 anions, which in oxides usually puts it 0.2 to 0.7 eV under the highest, and with nitrogen can put it further. Its conduction edge passes over up to as many empty levels that are spread over fewer than ten atoms.", "run_times": ["r²SCAN and HSE06 on the channel's crystal (4 atoms): 11 s on 16 vCPUs (Intel Xeon).", "melt, quench and vibrations of the glass with PET-MAD, 6 runs (126 atoms): 2,785 to 2,914 s each on 4 vCPUs (AMD EPYC).", "r²SCAN relaxation of the glass in the DFT code, 6 runs (126 atoms): 351 to 1,269 s each on 16 vCPUs (AMD EPYC).", "levels of the glass in the DFT code, once with HSE06 and twice with dielectric-dependent PBE0, 6 runs (126 atoms): 346 to 601 s each on 16 vCPUs (AMD EPYC, Intel Xeon).", "melt and quench of the insulator on the channel with PET-MAD, 10 runs (303 atoms): 808 to 1,700 s each on 16 vCPUs (AMD EPYC, Intel Xeon).", "r²SCAN relaxation of the stack in the DFT code, 10 runs (393 atoms): 502 to 1,156 s each on 16 vCPUs (AMD EPYC, Intel Xeon)."]}